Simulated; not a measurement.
{"formula": "Sr3MgIr2O9", "space_group": "P-3m1", "property": "magnetic moments under pressure", "method": {"name": "r²SCAN, from cells of slightly less and more volume with the shape and atoms relaxed, at 0 K", "program": "dft", "known_error": "In our tests of r²SCAN on three strongly magnetic metals, the net moment's fall with pressure was within 12% of the measured one in two of them, but three times too small in YFe₂, and in 29 crystals whose d ln m/d ln V was 1 or more, another meta-GGA found no magnetic order in half, and typically differed by a factor of two in the rest."}, "notes": ["The values leave out spin–orbit coupling.", "The remaining notes are on the crystal's structure and ground state.", "Without a U, r²SCAN can turn an insulating oxide or halide with moments into a metal.", "The magnetic orders were compared without spin–orbit coupling, which is strong on Ir, and can change which is lowest.", "r²SCAN can give a metal moments that are too large, or that the real one lacks, and can choose the wrong order."], "caution": "The crystal's structure or ground state is in some doubt; see the notes after the results.", "values": {"log_moment_slope_with_log_volume": 0.26, "hydrostatic_bulk_modulus_GPa": 159}, "structure": {"cell": {"a": 5.58, "c": 6.843}, "sites": [["Sr", "1a", 0, 0, 0], ["Sr", "2d", "1/3", "2/3", 0.3445], ["Mg", "1b", 0, 0, 0.5], ["Ir", "2d", "1/3", "2/3", 0.8324], ["O", "3e", 0.5, 0, 0], ["O", "6i", 0.1708, 0.8292, 0.6721]], "relaxed_in": "r²SCAN", "starting_structure": "a calculated one from the Alexandria database"}, "ground_state": {"method": "r²SCAN", "program": "dft", "energy_above_hull_meV_per_atom": 11, "magnetic_order": "antiferromagnetic"}, "notes_on_the_results": {"notes": ["With 2% less and more volume (steps of 0.02 in ln V), and the shape and atoms relaxed, in the same magnetic order, the pressure changes by +3.32 and −3.03 GPa, which is a bulk modulus of 159 GPa. Each 1% of volume changes a by 0.34% and c by 0.33%.", "The integral of the spin density's size, which is 0.26 μB per atom, changes by −0.54% when squeezed and by +0.50% when stretched, so d ln m/d ln V is 0.26.", "The remaining notes are on the crystal's structure and ground state.", "The Ir ions lie on a symmetry axis and, by a rough count from the net moment, may have their d level partly filled, and no run started from a Jahn–Teller distortion that alternates from ion to ion. So r²SCAN could have missed a gap that needs such a distortion, or an order of the orbitals or charges.", "Spin–orbit coupling takes the ground state's density of states at the Fermi level from 0.16 to 0.20 per eV per atom.", "By the formula's charges, its Ir has four 5d electrons, and in an octahedron spin–orbit coupling usually leaves such an ion with no moment (J = 0). So the real crystal may well have no moments on Ir, and no order of them. In our tests K₂OsBr₆ and Ba₂YIrO₆ kept their moments even with the coupling, though both are really non-magnetic (Warzanowski et al., doi:10.1103/PhysRevB.108.125120, 2023; and Hammerath et al., arXiv:1707.06027, 2017)."]}, "run_times": {"this_property": ["r²SCAN relaxation in a fixed cell, 5 runs (30 atoms, 243 k-points, spin-polarised): from 22 s (1 step) to 45 s (5 steps) on 16 vCPUs (AMD EPYC), summing to 3.0 min."]}}